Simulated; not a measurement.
{"formula": "K3Ce2ThS6", "space_group": "C2/m", "property": "band gap", "method": {"name": "HSE06, without phonons or spin–orbit coupling", "program": "dft", "known_error": "In our tests HSE06 left no gap in two magnets that are measured to have one of about 1 eV or more."}, "notes": ["The calculation keeps the crystal's symmetry, so it could miss a gap that needs orbitals or charges to order, or atoms to pair.", "The remaining notes are on the crystal's structure and ground state.", "r²SCAN leaves the 4f electron of trivalent Ce at the Fermi level, which can make an insulator a metal. A partly filled 4f shell has several states in r²SCAN, and a calculation can end in one that is up to 0.1 eV per atom above the lowest.", "r²SCAN+rVV10 can give a metal moments that are too large, or that the real one lacks, and can choose the wrong order."], "caution": "The crystal's structure or ground state is in some doubt; see the notes after the results.", "structure": {"cell": {"a": 7.247, "b": 12.552, "c": 7.666, "beta": 108.37}, "sites": [["K", "2a", 0, 0, 0], ["K", "4g", 0, 0.3311, 0], ["Ce", "4h", 0, 0.1665, 0.5], ["Th", "2d", 0, 0.5, 0.5], ["S", "4i", 0.2459, 0, 0.7133], ["S", "8j", 0.2338, 0.3373, 0.7132]], "relaxed_in": "r²SCAN+rVV10", "starting_structure": "a calculated one from the Alexandria database"}, "values": {"band_gap_eV": 0.0}, "ground_state": {"method": "r²SCAN+rVV10", "program": "dft", "energy_above_hull_meV_per_atom": 22, "band_gap_eV": 0.0, "band_gap_with_spin_orbit_eV": 0.0, "magnetic_order": "antiferromagnetic", "kind_of_order_is_decided_in_this_method": false}, "notes_on_the_results": {"notes": ["The remaining notes are on the crystal's structure and ground state.", "The magnetic order is undecided, since the lowest states are too close to rank with confidence.", "The ground state's Fermi level lies about 0.3 eV above a gap of about 0.4 eV, with 2 electrons between them for every 24 atoms."]}, "run_times": {"this_property": ["HSE06 single point with band energies, 2 runs (24 atoms, 24 k-points, bands at 6 k-points, spin-polarised): 19 to 22 min each on 32 vCPUs (Intel Xeon).", "PBEsol+U single point, 2 runs (24 atoms, 4 k-points, spin-polarised): 44 s to 8.8 min each on 4 vCPUs (Intel Xeon).", "PBEsol+U search for the lowest filling of the orbitals (24 atoms, 4 k-points, spin-polarised, light settings): 2.0 min on 4 vCPUs (Intel Xeon).", "Together these used 22 vCPU-hours."]}}